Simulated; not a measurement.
{"formula": "BeP2N4", "space_group": "R-3", "property": "lattice thermal conductivity", "of": {"temperature_K": 600}, "method": {"name": "the phonons' Boltzmann equation with three-phonon, four-phonon and isotope scattering, and wave-like tunnelling between branches, on forces from r²SCAN", "program": "The DFT code, phono3py 4.13 and FourPhonon 1.3, with our own scripts for the force constants", "known_error": "In our test of r²SCAN near 300 K on 44 crystals that are bonded in three dimensions, it lay typically 13% above single crystals' measured values and 50% above polycrystals', and one in ten was off by a factor of 2."}, "notes": ["The conductivity is a mean over directions, for the perfect lattice as it is at 0 K, whether or not that survives to this temperature.", "The force constants were fitted to the forces in 48 randomly displaced supercells, with Born charges found by perturbation theory with r²SCAN.", "The strongest bonds set the cubic forces' share, which says little of a loosely held atom.", "The carriers' medians are weighted by the heat that each mode carries, and that of the free path needn't be the product of the other two. These medians follow whichever modes still carry the heat, so more scattering can raise them.", "Branches are counted from the lowest at each wavevector.", "The phonons' mesh has 135 wavevectors, and a listed mode's share of the heat is that of all its equivalent wavevectors together. The modes nearest Γ also stand for the longer waves that the mesh misses, so their shares, and those of the lowest frequencies, depend on the mesh.", "Tunnelling between branches is in the conductivity, and is left out of the shares of the heat and of the medians.", "The crystal is taken as perfectly ordered, and any mixing of its elements on one kind of site, as in a solid solution, would usually lower the conductivity, and greatly if their masses differ widely.", "An element's sites are numbered in the order in which the structure lists them.", "Wavevectors q are in the reciprocal axes of the conventional cell. After ≡ comes the shortest equivalent one.", "The remaining notes are on the crystal's structure and ground state.", "The gap in r²SCAN is typically 20 to 30% too narrow, by our tests."], "structure": {"cell": {"a": 12.703, "c": 8.348}, "sites": [["Be", "18f", 0.018, 0.2116, 0.2498], ["P", "18f", 0.0133, 0.2094, 0.9172], ["P", "18f", 0.0184, 0.2127, 0.5828], ["N", "18f", 0.0009, 0.6631, 0.7507], ["N", "18f", 0.0803, 0.2042, 0.7515], ["N", "18f", 0.0893, 0.2114, 0.0748], ["N", "18f", 0.0943, 0.2125, 0.4253]], "relaxed_in": "r²SCAN", "starting_structure": "a calculated one from the Materials Project"}, "values": {"conductivity_W_per_m_K": 33, "conductivity_by_axis_W_per_m_K": {"a": 28, "b": 28, "c": 44}, "isotopically_pure_conductivity_W_per_m_K": 33, "conductivity_in_100_nm_grains_W_per_m_K": 16, "conductivity_by_axis_within_one_100_nm_grain_W_per_m_K": {"a": 13, "b": 13, "c": 23}, "frequency_below_which_heat_is_carried_in_100_nm_grains_cm-1": {"50%": 177, "90%": 433}, "percent_of_heat_by_the_lowest_three_branches_in_100_nm_grains": 57, "lattice_thermal_diffusivity_mm2_per_s": 9.3, "isochoric_heat_capacity_MJ_per_m3_K": 3.58, "heat_carriers": {"median_free_path_nm": 130, "median_speed_km_per_s": 6.2, "median_lifetime_ps": 15, "percent_of_heat_capacity_that_carries_half_the_heat": 0.6}, "frequency_below_which_heat_is_carried_cm-1": {"50%": 129, "90%": 294}, "percent_of_heat_by_frequency_cm-1": {"0 to 100": 32, "100 to 150": 35, "150 to 200": 9, "200 to 250": 11, "250 to 300": 3, "300 to 350": 2, "350 to 400": 2, "400 to 450": 1, "over 450": 5}, "percent_of_heat_by_branch": {"1": 31, "2": 28, "3": 17, "4": 3, "5": 2, "6": 3, "7 to 126": 16}, "modes_that_carry_the_most_heat": [{"branch": 1, "at": "q = (1/3, 0, 0)", "equivalent_wavevectors": 6, "frequency_cm-1": 63, "speed_km_per_s": 6.2, "lifetime_ps": 72, "percent_of_heat": 7.9}, {"branch": 2, "at": "q = (1/3, 0, 0)", "equivalent_wavevectors": 6, "frequency_cm-1": 66, "speed_km_per_s": 6.5, "lifetime_ps": 46, "percent_of_heat": 5.7}, {"branch": 3, "at": "q = (1/3, 0, 0)", "equivalent_wavevectors": 6, "frequency_cm-1": 114, "speed_km_per_s": 10, "lifetime_ps": 16, "percent_of_heat": 4.8}, {"branch": 1, "at": "q = (1/3, 0, 1/5)", "equivalent_wavevectors": 6, "frequency_cm-1": 82, "speed_km_per_s": 6.3, "lifetime_ps": 38, "percent_of_heat": 3.5}, {"branch": 1, "at": "q = (0, 1/3, 1/5)", "equivalent_wavevectors": 6, "frequency_cm-1": 83, "speed_km_per_s": 6.4, "lifetime_ps": 36, "percent_of_heat": 3.4}, {"branch": 3, "at": "q = (0, 1/3, 1/5)", "equivalent_wavevectors": 6, "frequency_cm-1": 141, "speed_km_per_s": 10, "lifetime_ps": 14, "percent_of_heat": 3.2}, {"branch": 3, "at": "q = (1/3, 0, 1/5)", "equivalent_wavevectors": 6, "frequency_cm-1": 141, "speed_km_per_s": 10, "lifetime_ps": 13, "percent_of_heat": 3.1}, {"branch": 1, "at": "q = (0, 0, 1/5)", "equivalent_wavevectors": 2, "frequency_cm-1": 51, "speed_km_per_s": 6.5, "lifetime_ps": 93, "percent_of_heat": 3.0}], "heat_capacity_weighted_anharmonic_linewidth_percent_of_frequency": 0.61, "cubic_forces_at_classical_thermal_displacements_percent_of_harmonic": 15, "four_phonon_percent_of_heat_carrying_phonons_scattering": 4, "tunnelling_percent_of_conductivity": 3}, "ground_state": {"method": "r²SCAN", "program": "dft", "energy_above_hull_meV_per_atom": 0, "magnetic_order": "none"}, "notes_on_the_results": {"notes": ["The conductivity would be 4% higher without four-phonon scattering, and unchanged in the relaxation-time approximation.", "Our own correction for the longest sound waves, which phono3py's mesh samples poorly, gives 18% of the conductivity.", "The grains' walls are taken to scatter every phonon. The conductivity in grains includes 1.2 W/(m K) of tunnelling, which was calculated again with the walls' scattering added to the modes' widths. The values by axis within one grain include tunnelling.", "Tunnelling isn't calculated again for the mean values without four-phonon scattering and with one isotope of each element, but is held at 1.2 W/(m K).", "By the fitted force constants, the lowest optical mode at Γ is 200 cm⁻¹, moving the atoms mostly perpendicular to c, with 57% of its kinetic energy on N (17% on N2 and 16% on N4) and 39% on P (20% on P2 and 19% on P1); and the lowest mode of the waves that double the cell, at q = (0, 1/2, 1) ≡ (1/2, 1/2, 0), is 113 cm⁻¹, moving the atoms mostly perpendicular to c, with 49% of its kinetic energy on N (13% on N4 and 13% on N3) and 45% on P (22% on P2 and 22% on P1). A mode can be low because its atoms are heavy, so these shares needn't show which atom is held most loosely.", "A separate calculation of its harmonic spectrum, by frozen waves, found no imaginary mode at its own wavevectors."]}, "run_times": {"this_property": ["Drawing of randomly displaced supercells: 5 s on 4 vCPUs (AMD EPYC).", "r²SCAN single point, 52 runs: from 8 s (126 atoms, 2 k-points) to 54 s (210 atoms, 2×2×2 k-mesh) on 16 vCPUs (AMD EPYC), summing to 14 min.", "r²SCAN DFPT permittivity and Born charges with their ground state (42 atoms, 3×3×3 k-mesh, further k-points of its own for the field's response): 20 s on 16 vCPUs (AMD EPYC).", "phono3py and FourPhonon, phonon Boltzmann transport with three-phonon scattering and randomly sampled four-phonon processes, after a fit of force constants to given forces (42 atoms, 135 three-phonon q-points): 14 min on 16 vCPUs (AMD EPYC).", "Together these used 7.3 vCPU-hours."]}}